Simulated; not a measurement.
{"formula": "V5MoFe4", "space_group": "P4/mmm", "property": "plasma frequency and Fermi velocity", "method": {"name": "r²SCAN", "program": "The DFT code and BoltzTraP2 26.3.1", "known_error": "In our tests on 28 metals, its plasma frequencies missed the measured ones by 13% in the median and were mostly too high, most of all in the magnets Fe and FeSn, at 1.7 and 2.6 times the measured."}, "notes": ["BoltzTraP2 interpolated the bands from 2530 irreducible k-points. The sums over the Fermi surface are at 300 K, without spin–orbit coupling. The plasma frequency is Drude's, unscreened. All electrons are taken to have one mean free path λ, which isn't calculated. Correlations that make electrons heavier are left out.", "These are the figures of the magnetic order that is given, and can change much with that order.", "The remaining notes are on the crystal's structure and ground state.", "r²SCAN puts the magnetic metals Cr, Fe and Co too low in energy beside many of their compounds, so one that has been made can seem unstable, most of all where that element is among its competing phases.", "r²SCAN can give a metal moments that are too large, or that the real one lacks, and can choose the wrong order.", "r²SCAN's large moments on V made several metals' volumes over 5% too large in our tests."], "structure": {"cell": {"a": 2.981, "c": 14.743}, "sites": [["V", "1a", 0, 0, 0], ["V", "2g", 0, 0, 0.1983], ["V", "2g", 0, 0, 0.3965], ["Mo", "1d", 0.5, 0.5, 0.5], ["Fe", "2h", 0.5, 0.5, 0.0998], ["Fe", "2h", 0.5, 0.5, 0.2973]], "relaxed_in": "r²SCAN", "starting_structure": "a calculated one from the Alexandria database"}, "values": {"plasma_frequency_eV": 4.23, "rms_fermi_velocity_1e5_m_per_s": 3.58, "resistivity_times_mean_free_path_1e-16_ohm_m2": 10.6, "lowest_plasma_frequency_eV": 3.22, "highest_plasma_frequency_eV": 4.65, "resistivity_times_mean_free_path_along_best_axis_1e-16_ohm_m2": 8.95, "resistivity_times_mean_free_path_along_worst_axis_1e-16_ohm_m2": 17.2, "spin_polarisation_of_current_percent": 8}, "ground_state": {"method": "r²SCAN", "program": "dft", "energy_above_hull_meV_per_atom": 57, "magnetic_order": "ferrimagnetic"}, "notes_on_the_results": {"notes": ["The plasma frequency is 4.65 eV in the ab plane and 3.22 along c, with a root mean square of 4.23.", "The resistivity times λ is 8.95 × 10⁻¹⁶ Ω m² in the ab plane and 17.2 along c, with a harmonic mean of 10.6.", "The mean plasma frequency is 3.11 eV for the majority spin and 2.86 eV for the minority spin, which add in squares. In these sums the two spins have 0.37 and 0.33 states per eV and atom, with root-mean-square velocities of 3.61 and 3.54 × 10⁵ m/s. With one relaxation time, the current's spin polarisation is 8%, in favour of the majority spin."]}, "run_times": {"this_property": ["r²SCAN single point with band energies, 14 runs (10 atoms, 676 k-points, spin-polarised): from 14 s (bands at 156 k-points) to 34 s (bands at 320 k-points) on 16 vCPUs (AMD EPYC), summing to 5.8 min.", "BoltzTraP2, band interpolation and Boltzmann transport, 5 runs (10 atoms, 20 bands): from 7 s (77 irreducible k-points) to 53 s (2,530 irreducible k-points) on 4 vCPUs (Intel Xeon), summing to 91 s.", "Together these used 99 vCPU-minutes."]}}